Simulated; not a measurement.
{"formula": "K3Na(SO4)2", "space_group": "P-3m1", "property": "relaxed structure and formation energy", "method": {"name": "r²SCAN", "program": "dft", "known_error": "On oxides and halides in our tests, it missed measured formation enthalpies by 0.07 eV per atom and volumes by 1% on average. Its competing phases and elements may have used any of our builds. Put on one zero, their energies agreed within 0.13 meV per atom in nine of ten, but about one magnetic run in fifty ended in another state."}, "notes": ["A learned potential took the relaxation's first steps, and DFT finished it. No distortion of lower symmetry was looked for, except any that an order of spins or orbitals brings, so the crystal may be unstable against one.", "The hull is built from a list of measured and predicted phases of these elements, in the same method. Most of those were relaxed by a learned potential and then loosely by DFT, which in a few left the potential's cell as it was.", "A label such as K1 counts that element's sites, in the structure's order.", "The formation energy is relative to bcc K, bcc Na, orthorhombic S₈ and O₂ molecules.", "Our list of phases has no other structure of this formula, so none was compared.", "The gap in r²SCAN is typically 20 to 30% too narrow, by our tests."], "structure": {"cell": {"a": 5.661, "c": 7.289}, "sites": [["K", "1a", 0, 0, 0], ["K", "2d", "1/3", "2/3", 0.3257], ["Na", "1b", 0, 0, 0.5], ["S", "2d", "1/3", "2/3", 0.7682], ["O", "2d", "1/3", "2/3", 0.9689], ["O", "6i", 0.191, 0.809, 0.6961]], "relaxed_in": "r²SCAN", "before_relaxation": {"source": "a measured one from the Crystallography Open Database", "space_group": "P-3m1", "cell": {"a": 5.68, "c": 7.309}, "sites": [["K", "1a", 0, 0, 0], ["K", "2d", "1/3", "2/3", 0.3169], ["Na", "1b", 0, 0, 0.5], ["S", "2d", "1/3", "2/3", 0.7662], ["O", "2d", "1/3", "2/3", 0.9684], ["O", "6i", 0.1927, 0.8073, 0.6982]]}}, "values": {"formation_energy_eV_per_atom": -2.032, "energy_above_hull_meV_per_atom": 0, "cohesive_energy_eV_per_atom": 4.34, "band_gap_eV": 6.37, "gap_is_direct": false, "least_direct_gap_eV": 6.47, "density_g_per_cm3": 2.73, "volume_Å3_per_atom": 14.45, "magnetic_order": "none", "dimensions_of_bonding": 3, "is_polar": false, "nearest_neighbours_Å": {"S–O": 1.46, "Na–O": 2.36, "K–O": 2.6}, "neighbours": {"K1": "12 O (6 at 2.90 and 6 at 3.28 Å)", "K2": "10 O (1 at 2.60, 6 at 2.84 and 3 at 3.04 Å)", "Na": "6 O at 2.36 Å [NaO₆ octahedron]", "S": "4 O (1 at 1.46 and 3 at 1.49 Å)", "O1": "1 S at 1.46 Å and 4 K (1 at 2.60 and 3 at 3.28 Å)", "O2": "1 S at 1.49 Å, 1 Na at 2.36 Å and 4 K (2 at 2.84, 1 at 2.90 and 1 at 3.04 Å)"}, "shortest_distances_of_other_pairs_Å": {"K–S": 3.23, "K–Na": 3.51}, "lowest_mixture_of_other_formulas": [{"formula": "K2SO4", "space_group": "Pnma", "share_of_atoms": 0.75, "formation_energy_eV_per_atom": -2.047, "structure_is_from": "the Materials Project"}, {"formula": "Na2SO4", "space_group": "Fddd", "share_of_atoms": 0.25, "formation_energy_eV_per_atom": -1.969, "structure_is_from": "the Materials Project"}], "energy_above_that_mixture_meV_per_atom": -4}, "measured": ["Measured at an unlisted temperature: a = 5.680 Å and c = 7.309 Å (Okada and Ossaka, Acta Crystallographica B, 1980; COD 9007639). The relaxed volume is 0.9% smaller. In the measured cell, the relaxed fractional coordinates put every atom within 0.07 Å of its measured place.", "The measured refractive index is 1.499, for light polarised along c, on a powder (Swanson et al., NBS Monograph 25, Section 6, 1968).", "The measured refractive index is 1.494, for light polarised in the basal plane, on a powder (Swanson et al., NBS Monograph 25, Section 6, 1968).", "Measured: density 2703 kg/m³ (aphthitalite, X-ray).", "Measured: density 2.7 g/cm³ (glaserite (aphthitalite)).", "Measured: density 2.697 g/cm³ (glaserite).", "Measured: volume 14.59 Å³/atom (diffraction)."], "notes_on_the_results": {"notes": ["Through its 6 O, Na shares corners with 6 S. Through its 4 O, S shares corners with 3 Na. That count leaves out K.", "The relaxed crystal is itself among the listed phases, one from the Materials Project, and the Materials Project or the COD lists a sample in its space group.", "No moments survive from a start with parallel spins.", "The band gap is indirect, from A to Γ. The least direct gap lies at Γ."]}, "run_times": {"relaxation_and_ground_state": ["r²SCAN single point, 2 runs (14 atoms): 8 s (240 k-points) and 13 s (4×4×4 k-mesh, spin-polarised) on 4 vCPUs (AMD EPYC).", "r²SCAN relaxation (14 atoms, 4×4×4 k-mesh, 5 steps): 11 s on 4 vCPUs (AMD EPYC).", "r²SCAN single point with band energies, 2 runs (14 atoms, 4×4×4 k-mesh): 7 s (bands at 18 k-points) and 15 s (bands at 39 k-points) on 4 vCPUs (AMD EPYC).", "Together these used 3.6 vCPU-minutes."]}}